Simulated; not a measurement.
{"formula": "Ba2NdBiO6", "space_group": "C2/m", "property": "phonon spectrum", "method": {"name": "harmonic phonons by finite displacements in r²SCAN", "program": "Our DFT code for the forces and phonopy 4.13 for the interpolation, with our own scripts for the force constants and sums", "known_error": "In our tests of r²SCAN, 11 of 136 crystals with a measured structure had an imaginary mode, and in 7 crystals whose lowest mode was at 20i to 73i cm⁻¹, VASP's lay within 9 cm⁻¹ of it."}, "notes": ["The force constants are from frozen waves at 6 distinct wavevectors, on a superlattice that is at least 12 Å across.", "The LO–TO splitting is from Born charges and ε∞ found by perturbation theory in our DFT code with r²SCAN.", "The zone's boundary is listed only where a wave doubles the cell.", "The dispersion's lines are in the reciprocal axes of the conventional cell, and run from Γ up to the wave that doubles the primitive cell. A point with * is interpolated, which is least sure for the lowest branches, and can make a real mode imaginary. At ζ = 0 the longitudinal modes have their shift for that direction. A mode with * that lies below the lowest calculated one may be the interpolation's own error.", "A negative frequency is an imaginary one.", "Wavevectors q are in the reciprocal axes of the conventional cell.", "The vibrations are calculated without spin–orbit coupling, which can shift them with such heavy atoms.", "Our tests of these vibrations against measurement had no crystal with a partly filled 4f shell in the core.", "The remaining notes are on the crystal's structure and ground state.", "Nd is calculated as trivalent, with its 4f electrons held in the core, so their moment and levels are left out. Its PAW file is pslibrary's, regenerated with an added f projector that was set by agreement with VASP.", "The gap in r²SCAN is usually too narrow, but the 4f levels that are left out, above all Pr's and Tb's, can really lie inside a wide gap, and make the real one narrower still.", "The ground state's values with spin–orbit coupling are our DFT code's without it, plus the changes that VASP finds in r²SCAN, since our DFT code can't add it with our PAW files that hold 4f electrons in the core."], "caution": "Some of these results are doubtful; see the notes after them.", "structure": {"cell": {"a": 10.659, "b": 6.169, "c": 6.222, "beta": 125.24}, "sites": [["Ba", "4i", 0.2481, 0, 0.7413], ["Nd", "2a", 0, 0, 0], ["Bi", "2d", 0, 0.5, 0.5], ["O", "4i", 0.2638, 0, 0.1918], ["O", "8j", 0.0395, 0.2604, 0.3042]], "relaxed_in": "r²SCAN", "starting_structure": "a calculated one from the Materials Project"}, "values": {"has_imaginary_modes": true, "most_imaginary_frequency_cm-1": -25, "most_imaginary_at": "q = (1, 0, 0)", "highest_frequency_cm-1": 669, "optical_frequencies_at_gamma_cm-1": [54, 64, 87, 96, 101, 102, 105, 115, 166, 167, 177, 182, 190, 206, 243, 245, 251, 272, 315, 322, 338, 517, 520, 524, 525, 537, 669], "frequencies_at_zone_boundary_cm-1": {"q = (1, 0, 0)": [-25, 62, 62, 84, 87, 87, 96, 106, 106, 109, 153, 158, 158, 187, 212, 213, 232, 244, 270, 277, 300, 305, 375, 376, 515, 523, 524, 534, 628, 667], "q = (1, 0, 1/2)": [49, 63, 69, 77, 78, 78, 84, 114, 127, 133, 147, 156, 163, 170, 171, 191, 235, 247, 261, 282, 294, 308, 371, 381, 477, 479, 548, 549, 642, 662], "q = (1/2, 1/2, 0)": [51, 67, 70, 76, 83, 91, 106, 118, 133, 134, 142, 153, 167, 173, 188, 213, 223, 238, 273, 292, 294, 313, 356, 357, 473, 488, 546, 555, 640, 661], "q = (0, 0, 1/2)": [52, 59, 61, 73, 77, 87, 95, 106, 126, 131, 146, 148, 167, 172, 175, 187, 227, 266, 266, 272, 289, 302, 377, 377, 478, 479, 547, 551, 643, 661], "q = (1/2, 1/2, 1/2)": [63, 67, 71, 77, 78, 88, 91, 98, 107, 128, 157, 163, 173, 187, 195, 202, 227, 248, 278, 284, 286, 289, 372, 381, 518, 520, 526, 530, 639, 662]}, "dispersion_cm-1": {"(ζ, 0, 0)": {"ζ = 0": [0, 0, 0, 54, 64, 87, 96, 101, 105, 115, 117, 167, 177, 182, 190, 194, 206, 243, 245, 271, 315, 322, 338, 352, 517, 524, 525, 537, 621, 669], "ζ = 1/2*": [-30, 49, 69, 75, 81, 85, 97, 100, 109, 111, 131, 157, 170, 186, 199, 199, 227, 237, 250, 282, 304, 326, 351, 364, 503, 518, 522, 532, 626, 666], "ζ = 7/12*": [-31, 55, 68, 79, 82, 85, 101, 102, 107, 116, 136, 147, 169, 186, 202, 202, 232, 236, 252, 285, 300, 322, 357, 367, 504, 518, 522, 531, 627, 666], "ζ = 1": [-25, 62, 62, 84, 87, 87, 96, 106, 106, 109, 153, 158, 158, 187, 212, 213, 232, 244, 270, 277, 300, 305, 375, 376, 515, 523, 524, 534, 628, 667]}, "(0, ζ, 0)": {"ζ = 0": [0, 0, 0, 54, 64, 96, 101, 102, 105, 114, 115, 166, 177, 177, 190, 190, 215, 245, 251, 272, 315, 322, 338, 339, 517, 520, 524, 537, 628, 669], "ζ = 1/2*": [56, 62, 73, 78, 87, 91, 99, 115, 124, 127, 141, 165, 169, 176, 187, 224, 225, 236, 260, 285, 295, 320, 350, 364, 492, 515, 515, 562, 643, 663], "ζ = 1": [-25, 62, 62, 84, 87, 87, 96, 106, 106, 109, 153, 158, 158, 187, 212, 213, 232, 244, 270, 277, 300, 305, 375, 376, 515, 523, 524, 534, 628, 667]}, "(0, 0, ζ)": {"ζ = 0": [0, 0, 0, 54, 64, 87, 96, 101, 104, 105, 124, 167, 169, 182, 190, 197, 206, 243, 247, 264, 315, 322, 338, 366, 517, 524, 525, 527, 630, 669], "ζ = 1/4*": [34, 43, 69, 74, 79, 88, 96, 96, 107, 108, 114, 166, 167, 178, 183, 200, 223, 244, 252, 266, 307, 315, 356, 375, 494, 494, 541, 546, 634, 667], "ζ = 1/2": [52, 59, 61, 73, 77, 87, 95, 106, 126, 131, 146, 148, 167, 172, 175, 187, 227, 266, 266, 272, 289, 302, 377, 377, 478, 479, 547, 551, 643, 661]}}, "density_of_states": {"bin_width_cm-1": 40, "percent_of_modes": [1, 14, 15, 9, 12, 6, 8, 8, 2, 5, 0, 0, 6, 7, 0, 2, 5], "percent_imaginary": 0.1}, "mean_frequency_cm-1": null, "zero_point_energy_meV_per_atom": null, "vibrational_entropy_J_per_K_mol_atoms": null, "isochoric_heat_capacity_J_per_K_mol_atoms": null}, "ground_state": {"method": "r²SCAN", "program": "our DFT code", "energy_above_hull_meV_per_atom": 0, "magnetic_order_without_4f_moments": "none"}, "notes_on_the_results": {"notes": ["There are imaginary modes at 1 of the 6 wavevectors that were calculated. The lowest calculated mode is 25i cm⁻¹ at the zone-boundary point q = (1, 0, 0). It has 52% of its kinetic energy on Ba and 48% on O. O moves furthest. So the crystal would probably distort at 0 K, unless zero-point motion prevents it. Heat can make such a structure stable, which harmonic phonons can't show.", "The optical frequencies at Γ are without the shift of the longitudinal modes, which takes none above the highest.", "The sums over the modes don't count as values, since they need every mode to be real. With every imaginary mode, which is 0.1% of all, taken as a real one of the same size, the sums over the zone give a mean frequency of 255 cm⁻¹, a zero-point energy of 47.4 meV per atom, and at 298 K an entropy of 28.4 and a heat capacity of 21.3 J/(K·mol of atoms). The lowest gap in the spectrum runs from 385 to 473 cm⁻¹."]}, "run_times": {"this_property": ["Our DFT code, r²SCAN single point, 23 runs (10 atoms, 128 k-points): 18 to 34 s each on 4 vCPUs (AMD EPYC), summing to 11 min.", "Our DFT code, r²SCAN single point, 62 runs (20 atoms, 64 k-points): 14 to 20 s each on 16 vCPUs (AMD EPYC), summing to 18 min.", "Our DFT code, r²SCAN DFPT permittivity and Born charges with their ground state (10 atoms, 96 k-points, 256-point k-mesh for the field's response in a reduced basis, 768-point k-mesh for the sum of the electric susceptibility): 2.5 min on 16 vCPUs (AMD EPYC).", "phonopy, phonon spectrum and thermal properties from given force constants (10 atoms): 5 s on 4 vCPUs (AMD EPYC).", "phonopy, phonon density of states from given force constants (10 atoms): 3 s on 4 vCPUs (AMD EPYC).", "phonopy, phonon dispersion from given force constants (10 atoms): 2 s on 4 vCPUs (AMD EPYC).", "Together these used 6.1 vCPU-hours."]}}